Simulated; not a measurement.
{"formula": "CePtBr6", "space_group": "C2/m", "property": "effective masses", "method": {"name": "r²SCAN+rVV10 without spin–orbit coupling or phonons, as the bare bands' conductivity masses, averaged over each edge's carriers at 300 K", "program": "The DFT code and BoltzTraP2 26.3.1"}, "notes": ["A carrier's mass is the harmonic mean over directions.", "The distance to the next band is the least at one k-point, among the states within 0.1 eV of the edge.", "Spin–orbit coupling on its heavy atoms can change the masses markedly.", "Values are capped at 50 mₑ. A heavier mass is only rough, and the interpolation's noise can make it far too light.", "Coordinates of k are in the reciprocal axes of the conventional cell.", "The remaining notes are on the crystal's structure and ground state.", "r²SCAN leaves the 4f electron of trivalent Ce at the Fermi level, which can make an insulator a metal. A partly filled 4f shell has several states in r²SCAN, and a calculation can end in one that is up to 0.1 eV per atom above the lowest.", "With spin–orbit coupling a gap in r²SCAN+rVV10 is usually too narrow, so it needn't be nearer the real one than the gap without."], "caution": "Some of these results are doubtful; see the notes after them.", "values": {"electron_mass_mₑ": 22, "electron_masses_by_direction_mₑ": {"along c": 8.0, "along b": "over 50", "normal to the bc plane": "over 50"}, "electron_density_of_states_mass_mₑ": 20, "effective_density_of_conduction_states_at_300_K_per_cm3": 2.3e+21, "conduction_bottom_at": "zone-boundary point k = (0, 1, 0)", "distance_to_the_next_conduction_band_eV": 0.0, "hole_mass_mₑ": 2.1, "hole_masses_by_direction_mₑ": {"at 6° from [10−1]": 0.8, "at 3° from [101]": 5.4, "along b": "over 50"}, "hole_density_of_states_mass_mₑ": 5.8, "effective_density_of_valence_states_at_300_K_per_cm3": 3.5e+20, "valence_top_at": "near k = (0.53, 0, 0.01)", "distance_to_the_next_valence_band_eV": 0.39}, "structure": {"cell": {"a": 7.028, "b": 11.042, "c": 6.751, "beta": 100.52}, "sites": [["Ce", "2a", 0, 0, 0], ["Pt", "2c", 0, 0, 0.5], ["Br", "4i", 0.3587, 0, 0.225], ["Br", "8j", 0.144, 0.1619, 0.7289]], "relaxed_in": "r²SCAN+rVV10", "starting_structure": "a calculated one from the Alexandria database"}, "ground_state": {"method": "r²SCAN+rVV10", "program": "dft", "energy_above_hull_meV_per_atom": 119, "magnetic_order": "none"}, "notes_on_the_results": {"notes": ["The conduction band comes within 0.02 eV of its bottom at a point near k = (0.53, 0, 0.01) too.", "Electrons, whose edge lies at the zone-boundary point k = (0, 1, 0): 8.04 mₑ along c, 130 along b and 290 normal to the bc plane, with a harmonic mean of 22.1. Their band comes within 0.02 eV of that edge at a point near k = (0.53, 0, 0.01), where the gap counts as direct. Their density-of-states mass, with all bands and valleys, is 20.4 mₑ. At the edge's own wavevector, the next band lies 0.11 eV higher. Among the states within 0.1 eV of the edge, that vertical distance falls to zero.", "Holes, whose edge lies at a point near k = (0.53, 0, 0.01): 0.80 mₑ at 6° from [10−1], 5.42 at 3° from [101] and 280 along b, with a harmonic mean of 2.09. Their density-of-states mass, with all bands and valleys, is 5.83 mₑ. At the edge's own wavevector, the next band lies 0.56 eV lower. Among the states within 0.1 eV of the edge, that vertical distance falls to about 0.39 eV.", "The gap of these bands, 0.51 eV, is well under HSE06's with spin–orbit coupling, 1.45, so their edges may be other states than the real ones, or have other shapes.", "The conduction band may be cerium's 4f, which r²SCAN misplaces.", "The remaining notes are on the crystal's structure and ground state.", "In our tests on compounds of Rh, Ir, Pd, Pt or Au with oxygen or a halogen, so narrow a gap in r²SCAN+rVV10 was typically 45 to 65% narrower than HSE06's, which may itself be too wide.", "Its Ce comes out tetravalent, with no moment, which is doubtful in a compound without N, O, F or Cl: in our tests Ce was trivalent in all 30 such compounds that had a gap and a measured structure, though most of their formulas ask for that. So the real crystal, if it exists, may have moments on Ce, and then a narrower gap or none, whatever the method's usual error."], "on_the_method": {"known_error": "We have no test on bands as narrow as its electrons', whose masses depend strongly on the functional, and whose real carriers often hop as small polarons."}}, "run_times": {"this_property": ["r²SCAN+rVV10 single point with band energies, 5 runs (8 atoms, 96 k-points): from 10 s (bands at 67 k-points) to 14 s (bands at 320 k-points) on 16 vCPUs (Intel Xeon), summing to 63 s.", "r²SCAN+rVV10 single point with band energies (8 atoms, 96 k-points, bands at 2 k-points): 24 s on 4 vCPUs (Intel Xeon).", "BoltzTraP2, band interpolation and Boltzmann transport (8 atoms, 8 bands, 589 irreducible k-points): 6 s on 4 vCPUs (AMD EPYC).", "Together these used 19 vCPU-minutes."]}}